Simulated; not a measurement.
{"formula": "C24H30N6O6S2", "space_group": "P-1", "property": "spin–orbit splittings at the band edges", "method": {"name": "r²SCAN with spin–orbit coupling", "program": "dft", "known_error": "In our tests on 11 semiconductors with no atom heavier than tellurium, r²SCAN's split-off energies were typically 5% under the measured ones (in Carrier and Wei, arXiv:cond-mat/0403409), while its gaps are usually too narrow, and its spin splittings have had only one test against measurement (Sakano et al., arXiv:1205.3005)."}, "notes": ["The bands, and so the gap, were made self-consistent with spin–orbit coupling, with no atom moved.", "The crystal has an inversion, which with time reversal keeps every level twofold, so no band's spins are split.", "The remaining notes are on the crystal's structure and ground state.", "In a crystal of molecules, the gap in r²SCAN+rVV10 was typically 35 to 45% narrower than by G₀W₀ in our tests."], "structure": {"cell": {"a": 6.09, "b": 7.067, "c": 14.943, "alpha": 83.96, "beta": 81.52, "gamma": 83.61}, "sites": [["C", "2i", 0.0132, 0.2335, 0.086], ["C", "2i", 0.0542, 0.9527, 0.5892], ["C", "2i", 0.1609, 0.9726, 0.4256], ["C", "2i", 0.1121, 0.8998, 0.6835], ["C", "2i", 0.2137, 0.9263, 0.5132], ["C", "2i", 0.2522, 0.4822, 0.3555], ["C", "2i", 0.2968, 0.4167, 0.5169], ["C", "2i", 0.326, 0.5588, 0.2701], ["C", "2i", 0.3416, 0.3524, 0.6784], ["C", "2i", 0.3748, 0.4883, 0.4288], ["C", "2i", 0.4171, 0.4268, 0.5885], ["C", "2i", 0.4681, 0.3586, 0.7463], ["H", "2i", 0.0198, 0.9461, 0.0879], ["H", "2i", 0.0538, 0.5131, 0.0901], ["H", "2i", 0.0081, 0.9877, 0.7325], ["H", "2i", 0.0972, 0.4159, 0.3693], ["H", "2i", 0.0864, 0.7505, 0.7067], ["H", "2i", 0.1416, 0.3498, 0.5295], ["H", "2i", 0.1839, 0.2902, 0.6923], ["H", "2i", 0.2314, 0.5551, 0.2146], ["H", "2i", 0.2887, 0.9501, 0.3677], ["H", "2i", 0.2734, 0.0285, 0.0941], ["H", "2i", 0.2922, 0.3708, 0.05], ["H", "2i", 0.2873, 0.6042, 0.9108], ["H", "2i", 0.3003, 0.8514, 0.8905], ["H", "2i", 0.287, 0.9155, 0.6869], ["H", "2i", 0.3822, 0.869, 0.5229], ["O", "2i", 0.1353, 0.2736, 0.8685], ["O", "2i", 0.4699, 0.0511, 0.8576], ["O", "2i", 0.4736, 0.3568, 0.9193], ["N", "2i", 0.1147, 0.0579, 0.0792], ["N", "2i", 0.1348, 0.3808, 0.0831], ["N", "2i", 0.2079, 0.7377, 0.904], ["S", "2i", 0.3799, 0.2527, 0.8565]], "relaxed_in": "r²SCAN+rVV10", "starting_structure": "a measured one from the Crystallography Open Database"}, "values": {"r²SCAN_gap_without_the_coupling_eV": 2.26, "r²SCAN_gap_with_the_coupling_eV": 2.26, "valence_top_at": "Γ", "conduction_bottom_at": "Γ", "valence_spin_splitting_meV": 0, "valence_spin_splitting_coefficient_α_eV_Å": 0, "conduction_spin_splitting_meV": 0, "conduction_spin_splitting_coefficient_α_eV_Å": 0}, "ground_state": {"method": "r²SCAN+rVV10", "program": "dft", "energy_above_hull_meV_per_atom": 135, "magnetic_order": "none"}, "notes_on_the_results": {"notes": ["Without the coupling, neither edge is a threefold level that lies clear of the other bands, so no split-off energy is given."]}, "run_times": {"this_property": ["r²SCAN single point, 2 runs (68 atoms): 6 s (16 k-points) and 19 s (72 k-points) on 16 vCPUs (AMD EPYC).", "r²SCAN single point with band energies, 2 runs (68 atoms, 16 k-points): 12 s (bands at 14 k-points) and 36 s (bands at 70 k-points) on 16 vCPUs.", "r²SCAN+SOC single point with band energies (68 atoms, 16 k-points, with a search for the band edges over many further k-points): 22 s on 16 vCPUs (AMD EPYC).", "Together these used 25 vCPU-minutes."]}}